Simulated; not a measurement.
{"formula": "TbOCl", "space_group": "P4/nmm", "property": "lattice thermal conductivity", "of": {"temperature_K": 600}, "method": {"name": "the phonons' Boltzmann equation with three-phonon, four-phonon and isotope scattering, and wave-like tunnelling between branches, on forces from r²SCAN", "program": "Our DFT code, phono3py 4.13 and FourPhonon 1.3, with our own scripts for the force constants", "known_error": "In our test of r²SCAN near 300 K on 7 crystals with such strongly damped phonons, it was typically a factor of 1.4 from the measured value, and mostly too low."}, "notes": ["The crystal is taken as perfectly ordered, and any mixing of its elements on one kind of site, as in a solid solution, would usually lower the conductivity, and greatly if their masses differ widely.", "The conductivity is a mean over directions, for the perfect lattice as it is at 0 K, whether or not that survives to this temperature.", "The force constants were fitted to the forces in 108 randomly displaced supercells, with Born charges found by perturbation theory in our DFT code with r²SCAN.", "The strongest bonds set the cubic forces' share, which says little of a loosely held atom.", "The carriers' medians are weighted by the heat that each mode carries, and that of the free path needn't be the product of the other two. These medians follow whichever modes still carry the heat, so more scattering can raise them.", "The carriers' speed along a direction is only its part that way, and the figures that name no direction are of the mean.", "Branches are counted from the lowest at each wavevector.", "The phonons' mesh has 2,025 wavevectors, and a listed mode's share of the heat is that of all its equivalent wavevectors together. The modes nearest Γ also stand for the longer waves that the mesh misses, so their shares, and those of the lowest frequencies, depend on the mesh. The four-phonon rates are sampled at random, so the lifetime and share of a mode that is scattered mostly that way can be far off.", "Tunnelling between branches is in the conductivity, and is left out of the shares of the heat and of the medians.", "The 4f levels of Tb, which scatter phonons and hold heat in a real crystal, are left out.", "Wavevectors q are in the reciprocal axes of the conventional cell.", "Our tests of these vibrations against measurement had no crystal with a partly filled 4f shell in the core.", "The remaining notes are on the crystal's structure and ground state.", "Tb is calculated as trivalent, with its 4f electrons held in the core, so their moment and levels are left out. Its PAW file is pslibrary's, regenerated with an added f projector that was set by agreement with VASP.", "Tb's filled 4f level can really lie above the anions' bands, and narrow the gap greatly.", "The gap in r²SCAN is usually too narrow, unless a real 4f level lies inside it."], "caution": "Some of these results are doubtful; see the notes after them.", "values": {"conductivity_W_per_m_K": 2.8, "conductivity_by_axis_W_per_m_K": {"a": 3.8, "b": 3.8, "c": 0.84}, "isotopically_pure_conductivity_W_per_m_K": 2.8, "conductivity_in_100_nm_grains_W_per_m_K": 2.5, "conductivity_by_axis_within_one_100_nm_grain_W_per_m_K": {"a": 3.4, "b": 3.4, "c": 0.73}, "frequency_below_which_heat_is_carried_in_100_nm_grains_cm-1": {"50%": 106, "90%": 448}, "percent_of_heat_by_the_lowest_three_branches_in_100_nm_grains": 50, "lattice_thermal_diffusivity_mm2_per_s": 1.2, "isochoric_heat_capacity_MJ_per_m3_K": 2.34, "heat_carriers": {"median_free_path_nm": 3.9, "median_speed_km_per_s": 2.6, "median_lifetime_ps": 1.7, "percent_of_heat_capacity_that_carries_half_the_heat": 6.2}, "heat_carriers_along_the_best_direction": {"median_speed_km_per_s": 2.3, "median_lifetime_ps": 1.7, "percent_of_heat_capacity_that_carries_half_the_heat": 3.8}, "heat_carriers_along_the_worst_direction": {"median_speed_km_per_s": 1.2, "median_lifetime_ps": 2.5, "percent_of_heat_capacity_that_carries_half_the_heat": 0.7}, "frequency_below_which_heat_is_carried_cm-1": {"50%": 87, "90%": 442}, "percent_of_heat_by_frequency_cm-1": {"0 to 50": 26, "50 to 100": 28, "100 to 150": 10, "150 to 200": 9, "200 to 250": 0, "250 to 300": 0, "300 to 350": 0, "350 to 400": 6, "400 to 450": 12, "450 to 500": 5, "over 500": 3}, "percent_of_heat_by_branch": {"1": 15, "2": 22, "3": 18, "4": 1, "5": 2, "6": 3, "7 to 18": 39}, "modes_that_carry_the_most_heat": [{"branch": 3, "at": "q = (1/15, 0, 0)", "equivalent_wavevectors": 4, "frequency_cm-1": 28, "speed_km_per_s": 4.9, "lifetime_ps": 22, "percent_of_heat": 3.0}, {"branch": 2, "at": "q = (1/15, 1/15, 0)", "equivalent_wavevectors": 4, "frequency_cm-1": 24, "speed_km_per_s": 2.9, "lifetime_ps": 56, "percent_of_heat": 2.4}, {"branch": 2, "at": "q = (1/15, 0, 0)", "equivalent_wavevectors": 4, "frequency_cm-1": 18, "speed_km_per_s": 3.1, "lifetime_ps": 26, "percent_of_heat": 1.5}, {"branch": 3, "at": "q = (1/15, 0, 1/9)", "equivalent_wavevectors": 8, "frequency_cm-1": 35, "speed_km_per_s": 4.4, "lifetime_ps": 7.4, "percent_of_heat": 1.4}, {"branch": 2, "at": "q = (1/15, 1/15, 1/9)", "equivalent_wavevectors": 8, "frequency_cm-1": 27, "speed_km_per_s": 2.7, "lifetime_ps": 16, "percent_of_heat": 1.1}, {"branch": 2, "at": "q = (2/15, 1/15, 1/9)", "equivalent_wavevectors": 16, "frequency_cm-1": 40, "speed_km_per_s": 2.8, "lifetime_ps": 8.7, "percent_of_heat": 1.0}, {"branch": 2, "at": "q = (1/15, 0, 1/9)", "equivalent_wavevectors": 8, "frequency_cm-1": 22, "speed_km_per_s": 2.9, "lifetime_ps": 12, "percent_of_heat": 1.0}, {"branch": 3, "at": "q = (0, 0, 1/9)", "equivalent_wavevectors": 2, "frequency_cm-1": 19, "speed_km_per_s": 3.4, "lifetime_ps": 31, "percent_of_heat": 1.0}], "heat_capacity_weighted_anharmonic_linewidth_percent_of_frequency": 5.0, "cubic_forces_at_classical_thermal_displacements_percent_of_harmonic": 19, "four_phonon_percent_of_heat_carrying_phonons_scattering": 17, "tunnelling_percent_of_conductivity": 8}, "structure": {"origin_choice": 2, "cell": {"a": 3.903, "c": 6.687}, "sites": [["Tb", "2c", 0.25, 0.25, 0.1687], ["O", "2a", 0.75, 0.25, 0], ["Cl", "2c", 0.25, 0.25, 0.6293]], "relaxed_in": "r²SCAN", "starting_structure": "a calculated one from the Open Quantum Materials Database"}, "ground_state": {"method": "r²SCAN", "program": "our DFT code", "energy_above_hull_meV_per_atom": 0, "magnetic_order_without_4f_moments": "none"}, "notes_on_the_results": {"notes": ["The conductivity would be 22% higher without four-phonon scattering, and 2% lower in the relaxation-time approximation.", "Our own correction for the longest sound waves, which phono3py's mesh samples poorly, gives 6% of the conductivity.", "The grains' walls are taken to scatter every phonon. The conductivity in grains includes 0.23 W/(m K) of tunnelling, which was calculated again with the walls' scattering added to the modes' widths. The values by axis within one grain include tunnelling.", "Tunnelling isn't calculated again for the mean values without four-phonon scattering and with one isotope of each element, but is held at 0.23 W/(m K).", "By the fitted force constants, the lowest optical mode at Γ is 101 cm⁻¹, moving the atoms mostly perpendicular to c, with 83% of its kinetic energy on Cl and 17% on Tb; and the lowest mode of the waves that double the cell, at Z, is 38 cm⁻¹, moving the atoms mostly perpendicular to c, with 92% of its kinetic energy on Tb. Under 40 cm⁻¹ the fit can be off by tens of cm⁻¹, and can hide a weak instability. A mode can be low because its atoms are heavy, so these shares needn't show which atom is held most loosely.", "At 600 K its phonons are strongly damped. Heat then also shifts their frequencies, which is left out, and can change the value by a third or more.", "A separate calculation of its harmonic spectrum, by frozen waves, found no imaginary mode at its own wavevectors."]}, "run_times": {"this_property": ["Drawing of randomly displaced supercells: 1 s on 4 vCPUs (AMD EPYC).", "Our DFT code, r²SCAN single point, 112 runs: from 7 s (18 atoms, 8 k-points) to 22 s (30 atoms, 12 k-points) on 4 vCPUs (AMD EPYC), summing to 24 min.", "Our DFT code, r²SCAN DFPT permittivity and Born charges with their ground state (6 atoms, 96 k-points, 384-point k-mesh for the field's response in a reduced basis, 1,152-point k-mesh for the sum of the electric susceptibility): 68 s on 4 vCPUs (AMD EPYC).", "phono3py and FourPhonon, phonon Boltzmann transport with three-phonon scattering and randomly sampled four-phonon processes, after a fit of force constants to given forces (6 atoms, 2,025 three-phonon q-points): 2.9 min on 16 vCPUs (AMD EPYC).", "Together these used 2.5 vCPU-hours."]}}